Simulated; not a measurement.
{"formula": "VO2", "space_group": "Pca2_1", "property": "relaxed structure and formation energy", "method": {"name": "r²SCAN+U (U = 1 eV on V)", "program": "dft", "known_error": "On oxides and halides with a U in our tests, it missed measured formation enthalpies by 0.03 eV per atom and volumes by 1% on average. Its competing phases and elements may have used any of our builds. Put on one zero, their energies agreed within 0.13 meV per atom in nine of ten, but about one magnetic run in fifty ended in another state."}, "notes": ["A learned potential took the relaxation's first steps, and DFT finished it. No distortion of lower symmetry was looked for, except any that an order of spins or orbitals brings, so the crystal may be unstable against one.", "The hull is built from a list of measured and predicted phases of these elements, in the same method. Most of those were relaxed by a learned potential and then loosely by DFT, which in a few left the potential's cell as it was.", "The energies of the metals with a U, and of O₂, F₂ and Cl₂, each have a shift that is fitted to measured formation enthalpies.", "A label such as O1 counts that element's sites, in the structure's order.", "The formation energy is relative to V's fitted energy and O₂'s fitted energy.", "In our tests on six oxides and oxyhalides of Ti or V with one d electron, the gap in r²SCAN with a U was 0.1 to 0.7 eV too narrow in three, but about 0.8 too wide in the three whose measured gaps are only 0.1 to 0.2 eV.", "r²SCAN+U can choose the wrong magnetic order, or give one to a crystal that really has none.", "A U can give moments to a compound with one d electron that really has none, as it does the metal SrVO₃, and VO₂, whose ions really pair.", "With a U, an order of the d orbitals can distort a crystal far more than it really does."], "caution": "Some of these results are doubtful; see the notes after them.", "values": {"formation_energy_eV_per_atom": -2.463, "energy_above_hull_meV_per_atom": 0, "band_gap_eV": 0.59, "gap_is_direct": false, "least_direct_gap_eV": 0.7, "density_g_per_cm3": 4.69, "volume_Å3_per_atom": 9.78, "magnetic_order": "ferromagnetic", "kind_of_order_is_decided_in_this_method": true, "net_moment_μB_per_formula_unit": 1.0, "dimensions_of_bonding": 3, "is_polar": true, "nearest_neighbours_Å": {"V–O": 1.77}, "neighbours": {"V": "6 O at 1.77 to 2.06 Å [VO₆ octahedron, uneven bonds, angles 78 to 106°]", "O1": "3 V (1 at 1.77, 1 at 2.00 and 1 at 2.06 Å)", "O2": "3 V (1 at 1.88, 1 at 1.91 and 1 at 2.02 Å)"}, "shortest_distances_of_other_pairs_Å": {"V–V": 3.04}, "lowest_mixture_of_other_formulas": [{"formula": "V8O15", "space_group": "P-1", "share_of_atoms": 0.548, "formation_energy_eV_per_atom": -2.483, "structure_is_from": "the Materials Project"}, {"formula": "V6O13", "space_group": "C2/m", "share_of_atoms": 0.452, "formation_energy_eV_per_atom": -2.405, "structure_is_from": "the Materials Project"}], "energy_above_that_mixture_meV_per_atom": -15}, "measured": ["Measured on VO2 (phase not stated): band gap 0.6 eV (insulating phase).", "Measured on VO2 (monoclinic): band gap 0.7 eV (semiconducting phase below 68 C).", "Measured on VO2 (P21/c): band gap 0.7 eV (300 K).", "Measured on V2O4 (P21/c): density 4.65 g/cm³.", "Measured on V2O4 (alpha, P21/c): formation enthalpy -1427.2 kJ/mol (298 K).", "Measured on VO2 (P21/c): formation enthalpy -716.1 kJ/mol, or -2.474 eV/atom (298 K).", "Measured on VO2 (monoclinic, P21/c): formation enthalpy -718 kJ/mol, or -2.48 eV/atom (298 K).", "Measured on VO2 (P21/c): volume 9.79 Å³/atom (diffraction).", "Measured on VO2 (P21/c): volume 9.84 Å³/atom (diffraction)."], "structure": {"cell": {"a": 5.36, "b": 4.473, "c": 4.896}, "sites": [["V", "4a", 0.0823, 0.249, 0], ["O", "4a", 0.1143, 0.479, 0.3475], ["O", "4a", 0.1305, 0.0269, 0.6713]], "relaxed_in": "r²SCAN+U (U = 1 eV on V)", "before_relaxation": {"source": "a calculated one from the Open Quantum Materials Database", "space_group": "Pbcn", "cell": {"a": 4.484, "b": 5.401, "c": 4.92}, "sites": [["V", "4c", 0, 0.1598, 0.25], ["O", "8d", 0.2277, 0.1256, 0.5856]]}}, "notes_on_the_results": {"notes": ["The crystal's relaxation began in space group Pbcn with 12 atoms in the primitive cell, and didn't keep that symmetry.", "Through its 6 O, V shares edges with 2 V, and corners with 8 V (V–O–V 127 to 131°).", "Another structure of this formula, one from our own calculations in space group P2_1/c, lies 2 meV per atom below the crystal, which counts as a tie, and has nearly the same volume.", "Another structure of this formula, a measured one (COD 3000344) in space group P2_1/c, lies 6 meV per atom above the crystal.", "This formula's usual form at room temperature is the measured one in space group P2_1/c, though that isn't the lowest in this calculation.", "Occupations of the d shells' natural orbitals, out of 1 for each spin, with U = 1 eV on V: V, majority 0.93, 0.35, 0.33, 0.31, 0.23 and minority 0.29, 0.27, 0.18, 0.16, 0.10.", "The electrons with a U may settle in several states, and this is the lowest that a search found in this cell. The orbitals with a U have less symmetry than the starting structure, and the atoms were free to follow.", "The band gap is indirect, from a point near k = (0.03, 0.27, 0) to a point near k = (0.45, 0.5, 0). Both edges of the gap belong to the majority spin. The least direct gap within one spin lies at a point near k = (0, 0.24, 0). Here k is in the reciprocal axes of the conventional cell."]}, "run_times": {"relaxation_and_ground_state": ["The learned potential PET-OMat, first guess at the structure, which DFT may not use (12 atoms): 7 s on 4 vCPUs (Intel Xeon).", "r²SCAN+U single point, 17 runs: from 7 s (12 atoms, 96 k-points, spin-polarised) to 36 s (24 atoms, 72 k-points, spin-polarised, light settings) on 4 vCPUs, summing to 5.5 min.", "r²SCAN+U single point, 7 runs (spin-polarised): from 7 s to 18 s (both of those: 24 atoms, 80 k-points, light settings) on 16 vCPUs (AMD EPYC), summing to 80 s.", "r²SCAN+U search for the lowest filling of the orbitals, 3 runs (12 atoms, spin-polarised, light settings): from 7 s (36 k-points) to 55 s (24 k-points) on 4 vCPUs, summing to 97 s.", "r²SCAN+U relaxation, 6 runs (12 atoms, spin-polarised): from 8 s (160 k-points, 2 steps) to 30 s (160 k-points, 10 steps) on 16 vCPUs (AMD EPYC), summing to 97 s.", "r²SCAN+U single point with band energies, 3 runs (12 atoms, 300 k-points, spin-polarised): from 12 s (bands at 33 k-points) to 18 s (bands at 213 k-points) on 16 vCPUs (AMD EPYC), summing to 42 s.", "Together these used 87 vCPU-minutes."]}}